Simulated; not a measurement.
{"material": "amorphous Ti₀.₆Al₀.₄O₁.₈ on SiGe", "family": "amorphous insulators on silicon, germanium and other cubic channels", "design": {"channel": "SiGe", "host": "Ti", "guest": "Al", "share": 0.4, "nitrogen": 0}, "what": "one periodic stack of amorphous Ti₀.₆Al₀.₄O₁.₈ and SiGe(001), with two interfaces", "formula": "Al18Ti27Ge44O97Si44", "method": "A stack is periodic, with two abrupt interfaces on SiGe(001), and has no native oxide, interlayer, hydrogen or fixed charge. The insulator has just enough extra anions to take the electrons of the faces' cut bonds. The channel is an unstrained, ordered cell of eight atoms, and not a random alloy. The insulator was melted and quenched between the faces by the learned potential PET-MAD, with every mass set to 25 u, under restraints that keep the channel whole, its back bonds free of anions, the anions apart and the film unpolarised. Then r²SCAN relaxed it for up to about eight steps at one k-point, with the channel's inner planes held, and lined up the two sides by the potentials at their atoms. The insulator's edges are medians over 6 cells of the glass alone, which PET-MAD quenched and r²SCAN relaxed. They are from PBE0 with 1/ε∞ of exact exchange, in one snapshot of PET-MAD's zero-point and 300 K vibrations. The channel's edges are HSE06's at r²SCAN's lattice, with the valence edge raised as spin–orbit coupling raises r²SCAN's. The code is our DFT code, but for the channel's lattice and spin–orbit shift and the glass's ε∞, which are VASP's.", "check_against_measurements": {"summary": "This method failed its check, against internal photoemission from one group on 12 channels and photoemission from seven groups on silicon. Between channels, a change in the insulator's conduction edge over the channel's valence edge was 0.68 eV off (root mean square), where 0.5 was allowed and predicting no change gives 0.70. A change of insulator was 0.69 eV off for electrons, against 0.64, and 0.87 for holes, against 0.92. Without silica, both were about twice as far off as predicting no change. Against internal photoemission, the conduction edges of insulators other than silica lay 0.5 eV too low on silicon, on average, and 0.5 eV too high on germanium. Barriers for holes were 0.7 eV too high on average, and Al₂O₃'s and HfO₂'s on silicon 0.9 to 2.3 eV too high. Nine of the alloy channels weren't compared, SiGe among them. The channel's gap, which the barrier for electrons subtracts, is unchecked, as are the density, the permittivity and the bonds.", "properties": {}}, "caveats": ["The potential feels no long-range field, and it sets where the ions near the interface end up, and so the interface's dipole. Melting eight pairs again in r²SCAN moved their mean barriers by up to 0.7 eV, and the standard errors leave that out.", "A stack has a gap if r²SCAN gives it over 0.3 eV at its one k-point. The others are averaged in, and the mean is unsound if they are the majority.", "By our own rule, a cell is partly crystallised if its cations' strongest Bragg peak is over half a perfect crystal's. Glassy ones have 0.15 to 0.4 of it, and some lie between.", "The hybrid's gaps of these glasses can miss those of real films by about 2 eV either way. Silica's is 9.9 eV against a measured 8.9 (Afanas'ev and Stesmans, 2000)."], "this_stack": {"electron_barrier_ev": 0.328, "hole_barrier_ev": 4.137, "r2scan_gap_at_one_k_point_ev": 0.041}, "mean_of_all_stacks": {"electron_barrier_ev": 0.784, "hole_barrier_ev": 3.682, "percent_with_a_gap": 80.0}, "partly_crystallised": false, "strongest_bragg_peak_of_the_cations": 0.177, "mean_atom_of_the_channel_faces": {"bonds_to_insulator_anions": 2.125, "bonds_to_insulator_cations": 0.062, "bonds_along_the_face": 0.0, "share_with_under_four_bonds": 0.0}, "largest_force_left_ev_angstrom": 0.055, "quench_ps": 13.8, "structure_from_learned_potential": {"lattice_angstrom": [[11.106, 0.0, 0.0], [0.0, 11.106, 0.0], [0.0, 0.0, 30.55]], "sites_fractional": [["Si", 0.0286, 0.9983, 0.4612], ["Ge", 0.2377, 0.2127, 0.4624], ["Si", 0.9822, 0.4616, 0.4613], ["Ge", 0.2697, 0.7696, 0.4463], ["Si", 0.4942, 0.9368, 0.4732], ["Ge", 0.7539, 0.2743, 0.4495], ["Si", 0.5185, 0.5128, 0.4505], ["Ge", 0.7281, 0.7175, 0.4528], ["Si", 0.1249, 0.3639, 0.4151], ["Ge", 0.3957, 0.1062, 0.4146], ["Si", 0.1235, 0.8808, 0.4064], ["Ge", 0.3883, 0.6272, 0.4056], ["Si", 0.6188, 0.3807, 0.4027], ["Ge", 0.8811, 0.1134, 0.4155], ["Si", 0.6133, 0.8728, 0.4108], ["Ge", 0.8911, 0.6156, 0.4134], ["Si", 0.0016, 0.2447, 0.3667], ["Ge", 0.2513, 0.0093, 0.3641], ["Si", 0.0024, 0.7485, 0.3651], ["Ge", 0.2453, 0.4976, 0.3669], ["Si", 0.4971, 0.2454, 0.364], ["Ge", 0.7461, 0.9993, 0.3667], ["Si", 0.506, 0.752, 0.3613], ["Ge", 0.7539, 0.5057, 0.3631], ["Si", 0.1223, 0.125, 0.3181], ["Ge", 0.3778, 0.375, 0.3181], ["Si", 0.1223, 0.625, 0.3181], ["Ge", 0.3778, 0.875, 0.3181], ["Si", 0.6223, 0.125, 0.3181], ["Ge", 0.8778, 0.375, 0.3181], ["Si", 0.6223, 0.625, 0.3181], ["Ge", 0.8778, 0.875, 0.3181], ["Si", 0.0027, 0.0, 0.2727], ["Ge", 0.2472, 0.25, 0.2727], ["Si", 0.0027, 0.5, 0.2727], ["Ge", 0.2472, 0.75, 0.2727], ["Si", 0.5027, 0.0, 0.2727], ["Ge", 0.7472, 0.25, 0.2727], ["Si", 0.5027, 0.5, 0.2727], ["Ge", 0.7472, 0.75, 0.2727], ["Si", 0.1223, 0.375, 0.2272], ["Ge", 0.3778, 0.125, 0.2272], ["Si", 0.1223, 0.875, 0.2272], ["Ge", 0.3778, 0.625, 0.2272], ["Si", 0.6223, 0.375, 0.2272], ["Ge", 0.8778, 0.125, 0.2272], ["Si", 0.6223, 0.875, 0.2272], ["Ge", 0.8778, 0.625, 0.2272], ["Si", 0.0027, 0.25, 0.1818], ["Ge", 0.2472, 0.0, 0.1818], ["Si", 0.0027, 0.75, 0.1818], ["Ge", 0.2472, 0.5, 0.1818], ["Si", 0.5027, 0.25, 0.1818], ["Ge", 0.7472, 0.0, 0.1818], ["Si", 0.5027, 0.75, 0.1818], ["Ge", 0.7472, 0.5, 0.1818], ["Si", 0.1223, 0.125, 0.1363], ["Ge", 0.3778, 0.375, 0.1363], ["Si", 0.1223, 0.625, 0.1363], ["Ge", 0.3778, 0.875, 0.1363], ["Si", 0.6223, 0.125, 0.1363], ["Ge", 0.8778, 0.375, 0.1363], ["Si", 0.6223, 0.625, 0.1363], ["Ge", 0.8778, 0.875, 0.1363], ["Si", 0.0008, 0.0001, 0.0907], ["Ge", 0.2466, 0.2532, 0.0918], ["Si", 0.9992, 0.5069, 0.0914], ["Ge", 0.2455, 0.7535, 0.0888], ["Si", 0.4965, 0.9989, 0.0899], ["Ge", 0.7429, 0.2564, 0.0929], ["Si", 0.5029, 0.5039, 0.0889], ["Ge", 0.7491, 0.7476, 0.0874], ["Si", 0.1209, 0.3817, 0.0489], ["Ge", 0.3728, 0.1307, 0.0452], ["Si", 0.1167, 0.8823, 0.0415], ["Ge", 0.3965, 0.6466, 0.0428], ["Si", 0.6308, 0.3807, 0.0436], ["Ge", 0.878, 0.1356, 0.0512], ["Si", 0.6156, 0.874, 0.0443], ["Ge", 0.8863, 0.6243, 0.0393], ["Si", 0.0001, 0.2566, 0.006], ["Ge", 0.2068, 0.0518, 0.9977], ["Si", 0.0243, 0.7391, 0.9936], ["Ge", 0.2387, 0.5242, 0.0064], ["Si", 0.5192, 0.2375, 0.0041], ["Ge", 0.7275, 0.0344, 0.0088], ["Si", 0.5566, 0.7665, 0.9807], ["Ge", 0.7946, 0.4602, 0.9933], ["O", 0.4012, 0.7858, 0.6321], ["Ti", 0.668, 0.8272, 0.5485], ["Ti", 0.3654, 0.4089, 0.5395], ["Ti", 0.0443, 0.0717, 0.6383], ["O", 0.1839, 0.6406, 0.6728], ["O", 0.9104, 0.9099, 0.794], ["O", 0.2619, 0.6637, 0.7788], ["O", 0.5006, 0.4778, 0.91], ["Al", 0.3323, 0.696, 0.6762], ["Al", 0.9587, 0.4031, 0.5601], ["O", 0.6464, 0.6941, 0.6579], ["O", 0.2335, 0.3841, 0.6787], ["O", 0.6905, 0.6424, 0.7613], ["O", 0.3381, 0.0613, 0.5954], ["O", 0.9725, 0.7947, 0.9485], ["Al", 0.3132, 0.3021, 0.7224], ["O", 0.5909, 0.8847, 0.7318], ["O", 0.9003, 0.3874, 0.8415], ["O", 0.0509, 0.5789, 0.8952], ["O", 0.2739, 0.2571, 0.5199], ["O", 0.3543, 0.8894, 0.4739], ["O", 0.6159, 0.1394, 0.9869], ["O", 0.811, 0.0945, 0.5191], ["O", 0.5372, 0.0487, 0.8174], ["O", 0.4133, 0.5619, 0.6441], ["O", 0.1427, 0.2162, 0.6279], ["Ti", 0.7871, 0.9597, 0.8396], ["O", 0.3011, 0.1331, 0.8219], ["O", 0.6782, 0.7699, 0.9486], ["Al", 0.6202, 0.5847, 0.9298], ["O", 0.484, 0.0079, 0.6677], ["O", 0.8102, 0.6349, 0.8448], ["Al", 0.5317, 0.9103, 0.8464], ["O", 0.5348, 0.5412, 0.8077], ["Ti", 0.4429, 0.1067, 0.777], ["O", 0.5637, 0.1403, 0.7349], ["Al", 0.5156, 0.6724, 0.622], ["O", 0.2598, 0.4821, 0.9464], ["O", 0.2618, 0.5269, 0.5482], ["O", 0.1331, 0.6375, 0.9797], ["O", 0.8231, 0.1157, 0.8342], ["O", 0.6705, 0.3159, 0.8144], ["O", 0.8851, 0.0937, 0.6062], ["O", 0.4318, 0.4401, 0.484], ["O", 0.9995, 0.2551, 0.546], ["O", 0.0619, 0.7864, 0.8404], ["Ti", 0.6478, 0.0147, 0.7005], ["Ti", 0.6666, 0.6762, 0.8203], ["O", 0.4185, 0.3022, 0.7745], ["O", 0.5851, 0.6607, 0.878], ["O", 0.177, 0.876, 0.7789], ["Ti", 0.3682, 0.3738, 0.9199], ["O", 0.2944, 0.842, 0.7042], ["O", 0.1146, 0.0, 0.8682], ["O", 0.4399, 0.3148, 0.6821], ["O", 0.0376, 0.5482, 0.8027], ["Al", 0.7604, 0.8882, 0.9246], ["O", 0.1179, 0.1063, 0.4787], ["Al", 0.0411, 0.8449, 0.8973], ["O", 0.4528, 0.6874, 0.7212], ["O", 0.8657, 0.3774, 0.47], ["O", 0.024, 0.426, 0.6132], ["O", 0.678, 0.8399, 0.8159], ["Ti", 0.373, 0.7876, 0.7644], ["Ti", 0.277, 0.301, 0.8221], ["O", 0.8303, 0.8228, 0.5838], ["Ti", 0.2234, 0.9949, 0.7274], ["Ti", 0.7956, 0.7836, 0.6421], ["Al", 0.938, 0.1476, 0.7329], ["Al", 0.1885, 0.6256, 0.9192], ["Al", 0.6527, 0.1112, 0.5282], ["O", 0.6739, 0.1668, 0.6634], ["O", 0.2892, 0.2322, 0.8964], ["O", 0.0594, 0.0502, 0.7538], ["Al", 0.3249, 0.8721, 0.9255], ["O", 0.6524, 0.9866, 0.5694], ["O", 0.5642, 0.8373, 0.5036], ["O", 0.9198, 0.6807, 0.6507], ["O", 0.2601, 0.014, 0.9429], ["O", 0.5455, 0.6201, 0.9799], ["O", 0.0198, 0.7327, 0.7377], ["Al", 0.5835, 0.2604, 0.6959], ["O", 0.2004, 0.0124, 0.6668], ["O", 0.1845, 0.6738, 0.4789], ["O", 0.4604, 0.7854, 0.8149], ["O", 0.4387, 0.8251, 0.9584], ["O", 0.5969, 0.7073, 0.5761], ["O", 0.4405, 0.2986, 0.9646], ["Al", 0.8181, 0.2657, 0.8184], ["Ti", 0.0483, 0.3805, 0.788], ["Ti", 0.0333, 0.6235, 0.6891], ["O", 0.8041, 0.9928, 0.962], ["O", 0.0402, 0.7063, 0.5522], ["O", 0.7954, 0.7995, 0.7083], ["Ti", 0.4444, 0.5705, 0.8607], ["O", 0.0279, 0.4887, 0.5131], ["O", 0.0165, 0.4636, 0.7063], ["Ti", 0.569, 0.3931, 0.7807], ["O", 0.8832, 0.8952, 0.8837], ["O", 0.9896, 0.2058, 0.6831], ["O", 0.3856, 0.9479, 0.878], ["O", 0.2909, 0.1461, 0.7303], ["Ti", 0.9118, 0.8949, 0.7271], ["O", 0.9778, 0.9418, 0.6757], ["O", 0.6578, 0.9461, 0.8839], ["O", 0.6265, 0.5967, 0.4711], ["O", 0.7927, 0.768, 0.5055], ["O", 0.8151, 0.0435, 0.7297], ["O", 0.0968, 0.1664, 0.9811], ["O", 0.0984, 0.0462, 0.5816], ["O", 0.6584, 0.2058, 0.5788], ["Ti", 0.2682, 0.0755, 0.8802], ["O", 0.803, 0.4283, 0.5639], ["Ti", 0.9403, 0.5406, 0.8554], ["O", 0.9092, 0.3464, 0.9791], ["Ti", 0.9497, 0.1032, 0.5482], ["O", 0.6633, 0.2683, 0.4997], ["Al", 0.9301, 0.8017, 0.5368], ["O", 0.3726, 0.963, 0.7629], ["O", 0.7212, 0.9467, 0.6502], ["O", 0.1172, 0.3167, 0.8358], ["Ti", 0.2381, 0.1777, 0.5798], ["Ti", 0.0712, 0.352, 0.6617], ["O", 0.5325, 0.0642, 0.4946], ["O", 0.6328, 0.383, 0.7277], ["O", 0.3128, 0.6361, 0.8816], ["O", 0.5224, 0.4331, 0.5646], ["Al", 0.3627, 0.4083, 0.6436], ["Al", 0.7198, 0.0828, 0.6144], ["O", 0.7522, 0.5058, 0.9401], ["Ti", 0.0634, 0.9547, 0.8107], ["Ti", 0.111, 0.7063, 0.7893], ["Al", 0.1382, 0.6105, 0.5271], ["O", 0.3598, 0.4129, 0.8537], ["O", 0.9843, 0.937, 0.5082], ["O", 0.33, 0.3242, 0.5957], ["O", 0.1884, 0.7936, 0.918], ["Ti", 0.3586, 0.9523, 0.6434], ["O", 0.2007, 0.3535, 0.7644], ["Ti", 0.625, 0.7292, 0.7188], ["Ti", 0.664, 0.3559, 0.5532], ["O", 0.9224, 0.2676, 0.7709]]}, "structure_after_r2scan": {"lattice_angstrom": [[11.106, 0.0, 0.0], [0.0, 11.106, 0.0], [0.0, 0.0, 30.55]], "sites_fractional": [["Si", 0.032, 0.9989, 0.4595], ["Ge", 0.2409, 0.2119, 0.4606], ["Si", 0.983, 0.4591, 0.4595], ["Ge", 0.2704, 0.7683, 0.4458], ["Si", 0.4988, 0.9241, 0.474], ["Ge", 0.7567, 0.2729, 0.448], ["Si", 0.5218, 0.5104, 0.4499], ["Ge", 0.7304, 0.7123, 0.4523], ["Si", 0.1273, 0.3619, 0.4145], ["Ge", 0.3965, 0.1073, 0.4133], ["Si", 0.1258, 0.8781, 0.406], ["Ge", 0.3887, 0.6254, 0.4063], ["Si", 0.6198, 0.3771, 0.4025], ["Ge", 0.8815, 0.112, 0.4156], ["Si", 0.6155, 0.8655, 0.4115], ["Ge", 0.8931, 0.6147, 0.4126], ["Si", 0.0013, 0.2441, 0.3664], ["Ge", 0.2516, 0.0087, 0.3636], ["Si", 0.0028, 0.7487, 0.3643], ["Ge", 0.2461, 0.4967, 0.3663], ["Si", 0.4964, 0.2452, 0.3631], ["Ge", 0.7452, 0.9968, 0.367], ["Si", 0.5047, 0.75, 0.3613], ["Ge", 0.7531, 0.5042, 0.3628], ["Si", 0.1223, 0.125, 0.3181], ["Ge", 0.3778, 0.375, 0.3181], ["Si", 0.1223, 0.625, 0.3181], ["Ge", 0.3778, 0.875, 0.3181], ["Si", 0.6223, 0.125, 0.3181], ["Ge", 0.8778, 0.375, 0.3181], ["Si", 0.6223, 0.625, 0.3181], ["Ge", 0.8778, 0.875, 0.3181], ["Si", 0.0027, 0.0, 0.2727], ["Ge", 0.2472, 0.25, 0.2727], ["Si", 0.0027, 0.5, 0.2727], ["Ge", 0.2472, 0.75, 0.2727], ["Si", 0.5027, 0.0, 0.2727], ["Ge", 0.7472, 0.25, 0.2727], ["Si", 0.5027, 0.5, 0.2727], ["Ge", 0.7472, 0.75, 0.2727], ["Si", 0.1223, 0.375, 0.2272], ["Ge", 0.3778, 0.125, 0.2272], ["Si", 0.1223, 0.875, 0.2272], ["Ge", 0.3778, 0.625, 0.2272], ["Si", 0.6223, 0.375, 0.2272], ["Ge", 0.8778, 0.125, 0.2272], ["Si", 0.6223, 0.875, 0.2272], ["Ge", 0.8778, 0.625, 0.2272], ["Si", 0.0027, 0.25, 0.1818], ["Ge", 0.2472, 0.0, 0.1818], ["Si", 0.0027, 0.75, 0.1818], ["Ge", 0.2472, 0.5, 0.1818], ["Si", 0.5027, 0.25, 0.1818], ["Ge", 0.7472, 0.0, 0.1818], ["Si", 0.5027, 0.75, 0.1818], ["Ge", 0.7472, 0.5, 0.1818], ["Si", 0.1223, 0.125, 0.1363], ["Ge", 0.3778, 0.375, 0.1363], ["Si", 0.1223, 0.625, 0.1363], ["Ge", 0.3778, 0.875, 0.1363], ["Si", 0.6223, 0.125, 0.1363], ["Ge", 0.8778, 0.375, 0.1363], ["Si", 0.6223, 0.625, 0.1363], ["Ge", 0.8778, 0.875, 0.1363], ["Si", 0.0006, 0.9997, 0.091], ["Ge", 0.248, 0.2518, 0.092], ["Si", 0.0007, 0.5054, 0.091], ["Ge", 0.245, 0.7515, 0.0895], ["Si", 0.4976, 0.9962, 0.0894], ["Ge", 0.7439, 0.2555, 0.0924], ["Si", 0.5021, 0.5047, 0.0886], ["Ge", 0.7504, 0.7459, 0.0873], ["Si", 0.1234, 0.38, 0.0485], ["Ge", 0.3745, 0.1295, 0.0448], ["Si", 0.1181, 0.8806, 0.0421], ["Ge", 0.398, 0.6518, 0.0431], ["Si", 0.6317, 0.3813, 0.0426], ["Ge", 0.8799, 0.1344, 0.0502], ["Si", 0.6196, 0.872, 0.0433], ["Ge", 0.8878, 0.6229, 0.0379], ["Si", 0.0034, 0.2554, 0.0059], ["Ge", 0.2079, 0.0481, 0.9983], ["Si", 0.0301, 0.737, 0.9935], ["Ge", 0.2441, 0.5243, 0.0081], ["Si", 0.5246, 0.2334, 0.0044], ["Ge", 0.7324, 0.0296, 0.0077], ["Si", 0.5549, 0.7547, 0.983], ["Ge", 0.798, 0.4572, 0.9916], ["O", 0.4035, 0.7779, 0.6299], ["Ti", 0.6771, 0.833, 0.5483], ["Ti", 0.367, 0.4074, 0.539], ["Ti", 0.0457, 0.0697, 0.6371], ["O", 0.1774, 0.6391, 0.6681], ["O", 0.9095, 0.8974, 0.7911], ["O", 0.2496, 0.6489, 0.7761], ["O", 0.5061, 0.4745, 0.9112], ["Al", 0.3271, 0.6919, 0.6736], ["Al", 0.9592, 0.3991, 0.5574], ["O", 0.6358, 0.6734, 0.6634], ["O", 0.2295, 0.3783, 0.6789], ["O", 0.6908, 0.6339, 0.7601], ["O", 0.3369, 0.0572, 0.5936], ["O", 0.9811, 0.7913, 0.9478], ["Al", 0.3089, 0.2971, 0.7232], ["O", 0.5919, 0.8846, 0.7312], ["O", 0.902, 0.3684, 0.8439], ["O", 0.0528, 0.5668, 0.8961], ["O", 0.2781, 0.2551, 0.5187], ["O", 0.3564, 0.8863, 0.4737], ["O", 0.6196, 0.1348, 0.9867], ["O", 0.8116, 0.0899, 0.5175], ["O", 0.5338, 0.0367, 0.8146], ["O", 0.4095, 0.5557, 0.6435], ["O", 0.1413, 0.2144, 0.6249], ["Ti", 0.7863, 0.9439, 0.8379], ["O", 0.3031, 0.1227, 0.8218], ["O", 0.6767, 0.7598, 0.9474], ["Al", 0.6301, 0.5884, 0.9296], ["O", 0.4794, 0.0006, 0.6662], ["O", 0.8128, 0.6211, 0.8443], ["Al", 0.5262, 0.9016, 0.8452], ["O", 0.5407, 0.5303, 0.8078], ["Ti", 0.4395, 0.0969, 0.7748], ["O", 0.562, 0.1318, 0.733], ["Al", 0.5178, 0.6644, 0.6235], ["O", 0.2659, 0.4757, 0.9478], ["O", 0.262, 0.5238, 0.5476], ["O", 0.1387, 0.6355, 0.9795], ["O", 0.8233, 0.0997, 0.8336], ["O", 0.6722, 0.3017, 0.8137], ["O", 0.8846, 0.0941, 0.6055], ["O", 0.4357, 0.4392, 0.4845], ["O", 0.9983, 0.2505, 0.5436], ["O", 0.0613, 0.7759, 0.8388], ["Ti", 0.6539, 0.0084, 0.7], ["Ti", 0.671, 0.6627, 0.8197], ["O", 0.418, 0.2922, 0.7739], ["O", 0.5864, 0.6554, 0.8764], ["O", 0.1758, 0.8625, 0.7752], ["Ti", 0.3731, 0.3682, 0.9205], ["O", 0.2874, 0.8386, 0.6994], ["O", 0.1132, 0.9882, 0.8668], ["O", 0.4367, 0.3107, 0.6826], ["O", 0.0293, 0.5357, 0.8047], ["Al", 0.7562, 0.8799, 0.9233], ["O", 0.1249, 0.1034, 0.477], ["Al", 0.0445, 0.8361, 0.8957], ["O", 0.4431, 0.6867, 0.7211], ["O", 0.8658, 0.3769, 0.4694], ["O", 0.0254, 0.4224, 0.61], ["O", 0.6749, 0.826, 0.8139], ["Ti", 0.3561, 0.7794, 0.7642], ["Ti", 0.281, 0.2894, 0.8235], ["O", 0.8374, 0.8337, 0.5815], ["Ti", 0.2202, 0.99, 0.7251], ["Ti", 0.7755, 0.7713, 0.6361], ["Al", 0.9409, 0.14, 0.7324], ["Al", 0.1916, 0.6152, 0.9191], ["Al", 0.6544, 0.1121, 0.5262], ["O", 0.6714, 0.1621, 0.662], ["O", 0.2902, 0.2233, 0.8967], ["O", 0.0615, 0.0448, 0.7538], ["Al", 0.3266, 0.8638, 0.9255], ["O", 0.6534, 0.9886, 0.5677], ["O", 0.5585, 0.8248, 0.5084], ["O", 0.9022, 0.6741, 0.6455], ["O", 0.2593, 0.0043, 0.943], ["O", 0.5573, 0.6074, 0.9807], ["O", 0.0106, 0.72, 0.7344], ["Al", 0.5804, 0.2533, 0.6951], ["O", 0.1999, 0.014, 0.6647], ["O", 0.1852, 0.6734, 0.4789], ["O", 0.4483, 0.7825, 0.8126], ["O", 0.4408, 0.8105, 0.9565], ["O", 0.6343, 0.7204, 0.5888], ["O", 0.4455, 0.2901, 0.9637], ["Al", 0.8192, 0.2507, 0.8187], ["Ti", 0.0479, 0.3673, 0.7934], ["Ti", 0.0245, 0.6215, 0.683], ["O", 0.802, 0.9867, 0.9594], ["O", 0.0407, 0.7038, 0.5517], ["O", 0.7893, 0.7962, 0.7034], ["Ti", 0.4495, 0.5567, 0.8612], ["O", 0.0289, 0.4862, 0.5114], ["O", 0.0088, 0.4651, 0.6995], ["Ti", 0.5695, 0.3806, 0.7808], ["O", 0.8804, 0.88, 0.8822], ["O", 0.9917, 0.2013, 0.6826], ["O", 0.3863, 0.9413, 0.8782], ["O", 0.2883, 0.1408, 0.7295], ["Ti", 0.9095, 0.8824, 0.7241], ["O", 0.982, 0.94, 0.6759], ["O", 0.6552, 0.9338, 0.8815], ["O", 0.6305, 0.5922, 0.4717], ["O", 0.7948, 0.7705, 0.5043], ["O", 0.8155, 0.038, 0.7279], ["O", 0.0987, 0.162, 0.9812], ["O", 0.0969, 0.0415, 0.5804], ["O", 0.6593, 0.2056, 0.5774], ["Ti", 0.2669, 0.0685, 0.8813], ["O", 0.8038, 0.4254, 0.562], ["Ti", 0.9366, 0.5229, 0.8597], ["O", 0.9119, 0.3425, 0.9778], ["Ti", 0.9491, 0.099, 0.5474], ["O", 0.6633, 0.2667, 0.4983], ["Al", 0.9343, 0.8025, 0.5355], ["O", 0.3672, 0.9549, 0.7596], ["O", 0.7159, 0.9416, 0.6473], ["O", 0.124, 0.3098, 0.8405], ["Ti", 0.2403, 0.1747, 0.5778], ["Ti", 0.0678, 0.3485, 0.6593], ["O", 0.5393, 0.0539, 0.493], ["O", 0.6319, 0.3737, 0.7279], ["O", 0.311, 0.6142, 0.879], ["O", 0.5246, 0.4349, 0.5652], ["Al", 0.3592, 0.4022, 0.6439], ["Al", 0.7196, 0.0816, 0.6133], ["O", 0.7626, 0.5046, 0.9371], ["Ti", 0.0637, 0.942, 0.8089], ["Ti", 0.0986, 0.6908, 0.7875], ["Al", 0.1384, 0.6079, 0.5263], ["O", 0.3771, 0.3942, 0.8539], ["O", 0.9881, 0.9367, 0.5065], ["O", 0.332, 0.32, 0.5951], ["O", 0.194, 0.7818, 0.9146], ["Ti", 0.3564, 0.9448, 0.6418], ["O", 0.1988, 0.3446, 0.7669], ["Ti", 0.6176, 0.7249, 0.7206], ["Ti", 0.6639, 0.3551, 0.5517], ["O", 0.9235, 0.256, 0.772]]}, "definitions": "The barrier for holes is the channel's valence edge less the insulator's, and that for electrons is the insulator's conduction edge less the channel's. By our own rule, the glass's valence edge passes over one filled level for every 20 anions, which in oxides usually puts it 0.2 to 0.7 eV under the highest, and with nitrogen can put it further. Its conduction edge passes over up to as many empty levels that are spread over fewer than ten atoms.", "run_times": ["r²SCAN and HSE06 on the channel's crystal in our DFT code (8 atoms): 40 s on 16 vCPUs (AMD EPYC).", "melt, quench and vibrations of the glass with PET-MAD, 6 runs (112 atoms): 2,667 to 2,996 s each on 4 vCPUs (AMD EPYC).", "r²SCAN relaxation of the glass in our DFT code, 6 runs (112 atoms): 187 to 575 s each on 16 vCPUs (AMD EPYC, Intel Xeon).", "levels of the glass in our DFT code, once with HSE06 and twice with dielectric-dependent PBE0, 6 runs (112 atoms): 313 to 1,207 s each on 16 vCPUs (AMD EPYC, Intel Xeon).", "melt and quench of the insulator on the channel with PET-MAD, 10 runs (230 atoms): 1,176 to 1,997 s each on 16 vCPUs (AMD EPYC).", "r²SCAN relaxation of the stack in our DFT code, 10 runs (230 atoms): 217 to 369 s each on 16 vCPUs (AMD EPYC, Intel Xeon)."]}